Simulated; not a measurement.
{"formula": "Ti4CuC2", "space_group": "Cmcm", "property": "optical response and colour of a metal", "method": {"name": "r²SCAN", "program": "dft", "known_error": "In our tests on 21 metals, its reflectance near 633 nm missed the measured one by 4 percentage points in the median, but by 19 to 28 in copper, TiN and AuAl₂, and in an earlier test by 38 in VN."}, "notes": ["The spectrum is that of independent particles, without local fields or spin–orbit coupling. The free electrons' damping isn't calculated, but taken as 0.1 eV. The transitions between bands are smeared by 0.1 eV, and their lifetimes, which would smooth peaks and dips, are left out.", "A reflectance is a flat surface's at normal incidence, and the colour is that of its mirror reflection in daylight. They and ε are means over polarisations. The film is free-standing and has that mean ε, and the sunlight is AM1.5G. The sphere is far smaller than the wavelength, and a value for a range is a mean over photon energy. The dip is the lowest clear local minimum from 390 to 750 nm, and its place is only rough.", "The lowest plasmon is taken as the first energy at which ε₁ rises through zero with an ε₂ under 2, or under 5 if that zero is sharp. The strongest peak of energy loss can lie far higher. Over 8 eV ε₁ often grazes zero, so the plasmon can be many eV wide, and another zero could have counted. Its energy hasn't been tested against measurement."], "values": {"unscreened_plasma_energy_of_free_electrons_eV": 2.79, "least_unscreened_plasma_energy_over_polarisations_eV": 1.93, "polarisation_of_plasmon_and_onset": "along a", "lowest_plasmon_eV": 16.4, "interband_onset_eV": null, "reflectance_percent": {"450 nm": 43, "550 nm": 42, "633 nm": 44, "650 nm": 45}, "permittivity_at_633_nm": {"ε1": 3.0, "ε2": 14}, "dip_in_reflectance": {"wavelength_nm": 570, "reflectance_percent": 41}, "interband_ε2": {"0.5 eV": 56, "0.75 eV": 37, "1 eV": 36, "1.25 eV": 25, "1.5 eV": 18, "2 eV": 13, "3 eV": 14, "5 eV": 9.4}, "colour_CIELAB": {"L*": 71, "a*": 1, "b*": -1, "C*": 2}, "sunlight_absorbed_by_an_opaque_piece_percent": 48, "daylight_through_a_10_nm_film_percent": 32, "width_of_hyperbolic_range_eV": 0.0, "absorption_of_a_small_sphere_in_water_um2_per_um3": {"400 to 700 nm": 14, "700 to 1350 nm": 6.5}, "mean_interband_ε2_from_800_to_2500_nm": 33}, "structure": {"cell": {"a": 3.107, "b": 10.372, "c": 10.967}, "sites": [["Ti", "4a", 0, 0, 0], ["Ti", "4c", 0, 0.4265, 0.25], ["Ti", "8f", 0, 0.2617, 0.6073], ["Cu", "4c", 0, 0.1132, 0.25], ["C", "8f", 0, 0.3649, 0.0596]], "relaxed_in": "r²SCAN", "starting_structure": "a calculated one from the Alexandria database"}, "ground_state": {"method": "r²SCAN", "program": "dft", "energy_above_hull_meV_per_atom": 48, "magnetic_order": "none"}, "notes_on_the_results": {"notes": ["The free electrons' plasma energy is 2.79 eV (3.9 along a, 2.2 along b and 1.9 along c). The plasmon is given for light polarised along a, where the crystal conducts best. That polarisation's ε₁ first rises through zero at 1.68 eV, but with an ε₂ of 16 that is too damped to count as a plasmon. The lowest zero that is sharp, or has little loss, is the plasmon at 16.40 eV.", "For light polarised along a, the ε₂ of the transitions between bands is already over 1 at 0.3 eV, the lowest energy that is looked at, so no onset is given. A clear window, in which it stays under 1 just above the plasmon, is looked for only where the plasmon lies under 5 eV.", "At 633 nm, depending on the polarisation, it reflects 46% along a, 42% along b and 45% along c, a contrast of 4 points.", "The absorption of a small sphere of it in water has no strong, clear peak between 0.5 and 5 eV, but rises to 44 μm² per μm³ by 5 eV. The sphere's plasmon needs ε₁ near −3.5 and a small ε₂.", "From 0.3 eV, the lowest energy that is looked at, to 1.68 eV, ε₁ is negative for one polarisation and positive for another, and that is the widest of several such stretches. But to count as hyperbolic it has to be larger in size than ε₂ in both, and no such range is 0.05 eV wide. Within that stretch it comes nearest at 0.78 eV, where ε is −12 + 32i along a, 0.20 + 48i along b and 12 + 33i along c."]}, "run_times": {"this_property": ["r²SCAN single point with independent-particle optics (14 atoms, 384 k-points, 192-point k-mesh for the optics, 175 bands, k·p interpolation between the k-points): 4.5 min on 4 vCPUs (Intel Xeon)."]}}